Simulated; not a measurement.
{"formula": "SrCa5Au6", "space_group": "Cmmm", "property": "plasma frequency and Fermi velocity", "method": {"name": "r²SCAN", "program": "The DFT code and BoltzTraP2 26.3.1", "known_error": "In our tests on 28 metals, its plasma frequencies missed the measured ones by 13% in the median and were mostly too high, most of all in the magnets Fe and FeSn, at 1.7 and 2.6 times the measured."}, "notes": ["BoltzTraP2 interpolated the bands from 5941 irreducible k-points. The sums over the Fermi surface are at 300 K, without spin–orbit coupling. The plasma frequency is Drude's, unscreened. All electrons are taken to have one mean free path λ, which isn't calculated. Correlations that make electrons heavier are left out."], "structure": {"cell": {"a": 5.155, "b": 15.463, "c": 7.265}, "sites": [["Sr", "2a", 0, 0, 0], ["Ca", "2d", 0, 0, 0.5], ["Ca", "4i", 0, 0.3322, 0], ["Ca", "4j", 0, 0.3334, 0.5], ["Au", "4l", 0, 0.5, 0.2648], ["Au", "8n", 0, 0.1711, 0.2559]], "relaxed_in": "r²SCAN", "starting_structure": "a calculated one from the Alexandria database"}, "values": {"plasma_frequency_eV": 5.91, "rms_fermi_velocity_1e5_m_per_s": 7.01, "resistivity_times_mean_free_path_1e-16_ohm_m2": 10.7, "lowest_plasma_frequency_eV": 5.8, "highest_plasma_frequency_eV": 6.01, "resistivity_times_mean_free_path_along_best_axis_1e-16_ohm_m2": 10.6, "resistivity_times_mean_free_path_along_worst_axis_1e-16_ohm_m2": 10.9}, "ground_state": {"method": "r²SCAN", "program": "dft", "energy_above_hull_meV_per_atom": 49, "magnetic_order": "none"}, "notes_on_the_results": {"notes": ["The plasma frequency is 6.01 eV along b, 5.92 along a and 5.80 along c, with a root mean square of 5.91. On their own k-mesh, these sums have 0.66 states per eV and atom at the Fermi level.", "The resistivity times λ is 10.6 × 10⁻¹⁶ Ω m² along b, 10.7 along a and 10.9 along c, with a harmonic mean of 10.7."]}, "run_times": {"this_property": ["r²SCAN single point with band energies, 19 runs (12 atoms, 160 k-points): from 16 s (bands at 330 k-points) to 67 s (bands at 849 k-points) on 16 vCPUs, summing to 11 min.", "BoltzTraP2, band interpolation and Boltzmann transport, 5 runs (12 atoms, 7 bands): from 10 s (136 irreducible k-points) to 29 s (2,169 irreducible k-points) on 4 vCPUs (Intel Xeon), summing to 75 s.", "BoltzTraP2, band interpolation and Boltzmann transport (12 atoms, 7 bands, 5,941 irreducible k-points): 1.8 min on 32 vCPUs (Intel Xeon).", "Together these used 3.9 vCPU-hours."]}}